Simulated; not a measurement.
{"formula": "C5H9N2O8Sm", "space_group": "C222_1", "property": "relaxed structure and formation energy", "method": {"name": "r²SCAN+rVV10", "program": "our DFT code", "known_error": "On molecular and organic crystals with hydrogen in our tests, none with a Hubbard U, it put 14 formation energies 0.1 eV per atom below their measured enthalpies, and made volumes 5% too small, on average. Its competing phases and elements may have used one too. Put on one zero, their energies agreed within 0.13 meV per atom in nine of ten, but about one magnetic run in fifty ended in another state."}, "notes": ["The hull is built from a list of measured and predicted phases of these elements, in the same method. Most of those were relaxed by a learned potential and then loosely by DFT, which in a few left the potential's cell as it was.", "The formation energy leaves out zero-point energy, which matters with so much hydrogen, and in our tests those of compounds rich in N–H bonds lay 0.06 to 0.19 eV per atom below their measured enthalpies.", "An organic compound can lie far above the hull and still keep, since its bonds change only over high barriers.", "The groups are judged by their atoms' distances, and leave out bonds to metals.", "A label such as H1 counts that element's sites, in the structure's order.", "Our list of phases has no other structure of this formula, so none was compared.", "Sm is calculated as trivalent, with its 4f electrons held in the core, so their moment and levels are left out. Its PAW file is pslibrary's, regenerated with an added f projector that was set by agreement with VASP.", "Holding 4f in the core leaves false steps in formation energy from one lanthanide to the next. In our tests against measurement, and relative to La₂O₃, the sesquioxides in plain r²SCAN are bound too weakly by 0.4 eV for each Pr, 0.25 for Nd and 0.1 for Sm, and too strongly by up to 0.1 for Tb to Er and 0.2 for Tm. Gd's and Lu's, with 4f in the valence, are 0.15 and 0.2 too weak on that scale. The steps are smaller in alloys. The energy above the hull mostly cancels these steps. A frozen 4f shell overstates the lanthanides' contraction. In our r²SCAN tests against measured cells, insulators' volumes were typically 2% too large with Pr or Nd and 1 to 2% too small with Dy to Tm, against 0.5% too large with Y, La or Lu. Sm's empty 4f level may really lie below the conduction band, and narrow the gap.", "The gap in r²SCAN+rVV10 is usually too narrow, unless a real 4f level lies inside it."], "structure": {"cell": {"a": 6.688, "b": 18.752, "c": 8.468}, "sites": [["N", "8c", 0.1383, 0.0606, 0.1672], ["H", "4a", 0.7391, 0, 0], ["H", "4b", 0, 0.151, 0.25], ["H", "4b", 0, 0.8164, 0.25], ["H", "8c", 0.1562, 0.0066, 0.1725], ["H", "8c", 0.1783, 0.2121, 0.4595], ["H", "8c", 0.2341, 0.0907, 0.1014], ["Sm", "4b", 0, 0.3569, 0.25], ["C", "4a", 0.5739, 0, 0], ["C", "4b", 0, 0.0929, 0.25], ["C", "4b", 0, 0.8752, 0.25], ["C", "8c", 0.2236, 0.2578, 0.5339], ["O", "8c", 0.0157, 0.4496, 0.4337], ["O", "8c", 0.1631, 0.0935, 0.725], ["O", "8c", 0.1774, 0.319, 0.4867], ["O", "8c", 0.1823, 0.2548, 0.1589]], "relaxed_in": "r²SCAN+rVV10", "before_relaxation": {"source": "a measured one from the Crystallography Open Database", "space_group": "C222_1", "cell": {"a": 6.767, "b": 18.719, "c": 8.572}, "sites": [["N", "8c", 0.1346, 0.063, 0.1688], ["H", "4a", 0.7098, 0, 0], ["H", "4b", 0, 0.1447, 0.25], ["H", "4b", 0, 0.8266, 0.25], ["H", "8c", 0.1388, 0.0171, 0.1662], ["H", "8c", 0.2106, 0.2195, 0.4602], ["H", "8c", 0.2198, 0.0876, 0.1173], ["Sm", "4b", 0, 0.3575, 0.25], ["C", "4a", 0.5723, 0, 0], ["C", "4b", 0, 0.095, 0.25], ["C", "4b", 0, 0.8763, 0.25], ["C", "8c", 0.2334, 0.2575, 0.5277], ["O", "8c", 0.0157, 0.451, 0.4327], ["O", "8c", 0.1627, 0.0934, 0.7296], ["O", "8c", 0.1771, 0.317, 0.4844], ["O", "8c", 0.1824, 0.2565, 0.1528]]}}, "values": {"formation_energy_eV_per_atom": -1.085, "energy_above_hull_meV_per_atom": 131, "band_gap_eV": 5.1, "gap_is_direct": false, "least_direct_gap_eV": 5.13, "density_g_per_cm3": 2.35, "volume_Å3_per_atom": 10.62, "magnetic_order_without_4f_moments": "none", "covalent_groups_of_non_metals_per_formula_unit": {"CH5N2": 1, "CHO2": 4}, "dimensions_of_bonding": 3, "is_polar": false, "nearest_neighbours_Å": {"N–H": 1.02, "H–C": 1.09, "C–O": 1.25, "Sm–O": 2.34}, "neighbours": {"N": "2 H at 1.02 Å (120° apart) and 1 C at 1.31 Å", "H1, H2, H3 and H5": "1 C at 1.09 to 1.11 Å", "H4 and H6": "1 N at 1.02 Å, facing 1 O at 2.04 to 2.07 Å (N–H···O 154 to 157°)", "Sm": "8 O at 2.34 to 2.45 Å [SmO₈ square antiprism]", "C1, C3 and C4": "1 H at 1.10 to 1.11 Å and 2 O at 1.25 to 1.26 Å (O–C–O 123 to 124°)", "C2": "1 H at 1.09 Å and 2 N at 1.31 Å (N–C–N 125°)", "O1, O2, O3 and O4": "1 C at 1.25 to 1.26 Å and 1 Sm at 2.34 to 2.45 Å"}, "lowest_mixture_of_other_formulas": [{"formula": "NH4HCO3", "space_group": "Pccn", "share_of_atoms": 0.4, "formation_energy_eV_per_atom": -0.965, "structure_is_from": "the Materials Project"}, {"formula": "Sm(CO3)(OH)", "space_group": "P2_12_12_1", "share_of_atoms": 0.28, "formation_energy_eV_per_atom": -2.39, "structure_is_from": "the Materials Project"}, {"formula": "NH4CH2O2N", "space_group": "Ibam", "share_of_atoms": 0.22, "formation_energy_eV_per_atom": -0.731, "structure_is_from": "the Materials Project"}, {"formula": "C", "share_of_atoms": 0.1}], "energy_above_that_mixture_meV_per_atom": 131}, "measured": ["Measured at an unlisted temperature: a = 6.767 Å, b = 18.719 Å and c = 8.572 Å (Samarasekere et al., Crystal Growth & Design, 2015; COD 4512639). The relaxed volume is 2.2% smaller. In the measured cell, the relaxed fractional coordinates put every atom but H within 0.09 Å of its measured place, and every H within 0.26 Å. A measured place of H is often rough, above all where it was found with X-rays, which hardly see H and put it too near the atom that it is bonded to.", "Measured: volume 10.86 Å³/atom (293 K, diffraction)."], "notes_on_the_results": {"notes": ["DFT reaches this structure both by itself and after a learned potential has taken the relaxation's first steps. No distortion of lower symmetry was looked for, except any that an order of spins or orbitals brings, so the crystal may be unstable against one.", "The formation energy is relative to N₂ molecules, H₂ molecules, rhombohedral Sm, graphite and O₂ molecules.", "The relaxed crystal is itself among the listed phases, one from the Materials Project, and the Materials Project or the COD lists a sample in its space group.", "No moments survive from a start with parallel spins.", "The band gap is indirect, from Γ to the zone-boundary point k = (0.5, 0.5, 0). The least direct gap lies at a point near k = (0.28, 0.08, 0). Here k is in the reciprocal axes of the conventional cell."]}, "run_times": {"relaxation_and_ground_state": ["The learned potential PET-OMat, first guess at the structure, which DFT may not use (50 atoms): 17 s on 4 vCPUs (Intel Xeon).", "Our DFT code, r²SCAN+rVV10 single point, 2 runs (50 atoms, 24 k-points, spin-polarised): 19 to 20 s each on 16 vCPUs (AMD EPYC).", "Our DFT code, r²SCAN+rVV10 relaxation, 3 runs (50 atoms): from 26 s (3×3×3 k-mesh, 8 steps) to 40 s (24 k-points, 11 steps) on 16 vCPUs (AMD EPYC), summing to 97 s.", "Our DFT code, r²SCAN+rVV10 single point with band energies, 2 runs (50 atoms, 24 k-points): 27 s (bands at 34 k-points) and 35 s (bands at 53 k-points) on 16 vCPUs (AMD EPYC).", "Together these used 54 vCPU-minutes."]}}